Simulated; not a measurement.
{"material": "amorphous Al₆₁Hf₂₇Ti₁₂ oxide", "family": "amorphous high-κ oxides", "design": {"base": "Al", "second": "Ti", "second_percent": 12, "third": "Hf", "third_percent": 27, "fourth": null, "fourth_percent": 0, "nitrogen": 0}, "nominal_atomic_percent": {"Al": 22.63, "Hf": 10.02, "O": 62.89, "Ti": 4.45}, "method": "One cell of this glass, which learned potentials quenched from the melt and DFT then relaxed. One cell's values scatter about the glass's. Springs kept the hot anions from pairing. So fast a quench leaves more disorder than a real glass has, and the composition may really crystallise or unmix. VASP then calculated the cells in r²SCAN+rVV10 at one k-point, without spin. A cell counts as relaxed if no force is over 0.15 eV/Å. A learned potential proposes how the ions follow a strain or a field, and directions in which it slides are pinned. That can leave one cell's modulus a fifth too high. The moduli are Voigt's averages, an upper bound. Neighbours are counted within 1.32 times the cation's usual distance to its three nearest anions, and their means are over the cations. The mean bond length averages each kind of bond's median. The formation energy is from the elements' crystals and molecules, whose runs had their own cutoff and k-meshes, with no correction. The electrons' responses are plain r²SCAN's. The spectrum is of independent electrons on a finer mesh, with the empty bands raised by HSE06's shift. Tauc's line is fitted where α is 30,000 to 200,000 per cm, and no gap is given where it ends well below the cells' lowest transitions. The index is at 633 nm, from ε∞ in a finite field, with that spectrum's dispersion.", "check_against_measurements": {"summary": "Against measurements on dense films and bulk glasses of oxides and oxynitrides, this method's mean error, and its root-mean-square error in a change, were: density 1% low and 5% (45 cases); Young's modulus 18% low and 21% (29 cases); index 1% high and 3% (34 cases); dielectric constant κ 3% low and 37% (76 cases); Tauc gap 13% low and 23% (31 cases, and 1 with no value). Over amorphous materials of all sorts, they were 1% high and 2% for 50 bond lengths, and 1% high and 13% for 53 coordination numbers. No formation energy or thermal conductivity was compared.", "properties": {"density": {"bar": "met", "least_change_taken_as_resolved": "12%"}, "Young's modulus": {"bar": "missed, with an error in a change of 21% (23% among films), against a bar of 11% and 64% for predicting no change", "least_change_taken_as_resolved": "26%"}, "refractive index": {"bar": "missed, with an error in a change of 4.1% among films, against a bar of 3.5% and 19% for predicting no change", "least_change_taken_as_resolved": "7%"}, "dielectric constant κ": {"bar": "missed, with an error in a change of 37% (45% among films), against a bar of 15% and 90% for predicting no change", "least_change_taken_as_resolved": "57%"}, "Tauc gap": {"bar": "missed, with an error in a change of 23%, against a bar of 9% and 39% for predicting no change", "least_change_taken_as_resolved": "26%"}, "mean bond length": {"bar": "missed, with an error in a change of 2.7% among films, against a bar of 2% and 22% for predicting no change", "least_change_taken_as_resolved": "4%"}, "mean coordination number": {"bar": "missed, with an error in a change of 13% (15% among films), against a bar of 10% and 69% for predicting no change", "least_change_taken_as_resolved": "17%"}}}, "atoms_in_the_cell": {"Al": 22, "Hf": 10, "O": 61, "Ti": 4}, "density_g_per_cm3": 5.518, "youngs_modulus_gpa": 174.797, "mean_coordination": 5.25, "mean_bond_length_angstrom": 1.917, "formation_energy_ev_per_atom": -3.395, "bulk_modulus_gpa": 131.588, "shear_modulus_gpa": 68.355, "failures": [], "structure_from_the_learned_potential": {"cubic_cell_side_angstrom": 10.233, "positions_angstrom": {"Al": [[5.944, 2.725, 9.255], [7.44, 3.719, 6.404], [0.617, 0.521, 3.071], [6.534, 2.801, 4.011], [4.61, 9.764, 2.826], [5.213, 5.58, 5.078], [6.041, 5.636, 2.229], [0.971, 2.922, 5.495], [3.381, 7.027, 7.036], [5.71, 8.19, 8.898], [8.394, 9.051, 8.666], [2.904, 4.069, 6.878], [0.924, 7.682, 7.835], [3.657, 1.394, 4.997], [2.66, 3.194, 9.738], [0.317, 0.113, 0.361], [5.687, 8.409, 5.669], [2.69, 8.937, 0.767], [2.529, 8.769, 4.834], [7.955, 7.333, 4.508], [0.927, 6.196, 5.053], [5.708, 0.262, 0.339]], "Hf": [[4.282, 2.862, 2.051], [3.02, 6.431, 2.43], [7.534, 10.214, 3.668], [10.151, 3.138, 8.404], [6.263, 0.77, 7.014], [8.197, 5.642, 9.166], [3.282, 0.144, 8.373], [9.625, 10.167, 6.165], [7.836, 8.127, 1.11], [8.575, 2.371, 1.076]], "O": [[6.409, 9.634, 1.888], [4.188, 0.7, 6.506], [1.387, 9.681, 1.894], [2.362, 1.972, 8.523], [6.832, 1.804, 0.241], [8.272, 8.329, 3.013], [1.165, 2.073, 3.798], [9.529, 0.186, 4.179], [4.834, 2.068, 3.869], [7.49, 7.415, 8.558], [3.391, 4.479, 8.532], [4.661, 6.792, 8.439], [8.091, 0.256, 7.664], [2.783, 2.764, 5.674], [3.835, 5.432, 6.18], [7.57, 5.846, 3.268], [9.578, 3.723, 2.332], [0.058, 6.432, 8.782], [9.305, 9.078, 0.009], [6.442, 6.826, 5.468], [1.844, 9.968, 9.773], [3.178, 10.211, 3.985], [4.329, 9.16, 9.878], [8.619, 4.479, 7.477], [0.724, 4.489, 4.48], [3.934, 8.008, 5.653], [4.837, 6.166, 3.457], [4.267, 5.478, 1.076], [1.217, 5.436, 2.044], [5.137, 1.06, 8.881], [3.746, 8.349, 2.142], [5.698, 9.021, 7.326], [8.818, 3.847, 9.918], [7.861, 8.945, 5.444], [2.279, 2.701, 1.262], [2.056, 7.215, 0.529], [6.029, 3.868, 2.444], [2.569, 8.388, 7.957], [8.328, 3.581, 4.821], [9.132, 6.395, 0.728], [1.936, 7.244, 4.014], [1.151, 4.225, 9.773], [9.719, 0.92, 1.757], [6.506, 6.635, 0.785], [6.034, 4.053, 5.327], [5.666, 9.452, 4.25], [10.112, 1.904, 6.547], [9.89, 1.563, 9.648], [6.965, 1.407, 5.255], [1.249, 9.531, 5.722], [1.147, 4.023, 6.991], [6.848, 9.308, 9.762], [6.605, 2.688, 7.591], [4.468, 3.191, 10.217], [9.445, 6.449, 4.841], [1.609, 6.652, 6.575], [9.836, 8.753, 7.629], [6.347, 4.589, 9.227], [4.42, 0.846, 1.554], [7.499, 1.829, 2.825], [3.081, 4.191, 3.145]], "Ti": [[1.404, 3.622, 2.628], [0.678, 5.976, 0.264], [9.042, 4.79, 3.737], [4.702, 5.296, 9.561]]}}, "structure_relaxed_by_dft": {"cubic_cell_side_angstrom": 10.219, "positions_angstrom": {"Al": [[5.923, 2.729, 9.267], [7.466, 3.46, 6.292], [0.582, 0.536, 3.055], [6.519, 2.86, 3.954], [4.621, 9.771, 2.845], [5.242, 5.583, 5.072], [5.993, 5.663, 2.215], [0.962, 2.933, 5.471], [3.403, 7.013, 7.027], [5.702, 8.148, 8.926], [8.363, 8.999, 8.661], [2.916, 4.079, 6.85], [0.93, 7.656, 7.824], [3.669, 1.397, 5.0], [2.671, 3.199, 9.725], [0.292, 0.047, 0.394], [5.711, 8.439, 5.673], [2.7, 8.937, 0.769], [2.534, 8.783, 4.874], [7.953, 7.351, 4.479], [0.928, 6.193, 5.048], [5.696, 0.25, 0.352]], "Hf": [[4.257, 2.857, 2.051], [2.992, 6.45, 2.442], [7.574, 0.013, 3.624], [10.208, 3.061, 8.387], [6.239, 0.777, 7.035], [8.254, 5.556, 8.992], [3.254, 0.124, 8.364], [9.609, 10.147, 6.194], [7.81, 8.06, 1.107], [8.576, 2.342, 1.045]], "O": [[6.384, 9.622, 1.914], [4.183, 0.695, 6.513], [1.402, 9.728, 1.88], [2.3, 1.966, 8.531], [6.815, 1.794, 0.253], [8.292, 8.357, 3.001], [1.128, 2.086, 3.774], [9.55, 0.173, 4.22], [4.849, 2.068, 3.866], [7.459, 7.358, 8.571], [3.424, 4.45, 8.504], [4.655, 6.769, 8.422], [8.08, 0.256, 7.693], [2.781, 2.76, 5.658], [3.856, 5.432, 6.158], [7.557, 5.906, 3.19], [9.586, 3.7, 2.262], [0.059, 6.385, 8.743], [9.301, 8.986, 10.216], [6.449, 6.855, 5.425], [1.809, 9.915, 9.743], [3.175, 10.208, 3.998], [4.31, 9.137, 9.879], [8.615, 4.32, 7.378], [0.729, 4.495, 4.46], [3.955, 8.024, 5.659], [4.809, 6.165, 3.459], [4.178, 5.451, 1.069], [1.17, 5.464, 2.079], [5.115, 1.041, 8.893], [3.74, 8.355, 2.162], [5.704, 9.005, 7.355], [8.847, 3.8, 9.838], [7.836, 8.974, 5.438], [2.27, 2.689, 1.258], [2.02, 7.22, 0.562], [6.003, 3.892, 2.409], [2.581, 8.349, 7.962], [8.358, 3.646, 4.69], [9.049, 6.317, 0.677], [1.933, 7.271, 4.035], [1.181, 4.244, 9.775], [9.548, 0.767, 1.792], [6.338, 6.719, 0.803], [6.069, 4.065, 5.286], [5.687, 9.572, 4.308], [10.096, 1.906, 6.533], [9.91, 1.529, 9.711], [7.07, 1.606, 5.363], [1.287, 9.552, 5.814], [1.159, 4.02, 6.978], [6.845, 9.275, 9.776], [6.508, 2.7, 7.605], [4.459, 3.183, 10.217], [9.442, 6.465, 4.793], [1.629, 6.63, 6.568], [9.786, 8.678, 7.604], [6.371, 4.584, 9.294], [4.398, 0.843, 1.554], [7.486, 1.862, 2.828], [3.071, 4.192, 3.142]], "Ti": [[1.4, 3.634, 2.609], [0.649, 5.962, 0.28], [9.052, 4.843, 3.633], [4.717, 5.298, 9.567]]}}, "run_times": ["melt and quench on the learned potential PET-MAD-S 1.6 (with VASP's single points, to correct its pressure), 6 runs (97 to 102 atoms): 2,924 to 8,528 s each on 4 vCPUs (AMD EPYC, Intel Xeon).", "r²SCAN+rVV10 relaxation in VASP, 6 runs (97 to 102 atoms): 225 to 704 s each on 16 vCPUs (AMD EPYC, Intel Xeon).", "r²SCAN response to a field in VASP, 4 runs (97 to 102 atoms): 725 to 824 s each on 16 vCPUs (AMD EPYC, Intel Xeon).", "r²SCAN+rVV10 force constants in VASP, 4 runs (97 to 102 atoms): 475 to 997 s each on 16 vCPUs (AMD EPYC, Intel Xeon).", "r²SCAN+rVV10 elastic constants in VASP, 6 runs (97 to 102 atoms): 812 to 1,135 s each on 16 vCPUs (AMD EPYC, Intel Xeon).", "HSE06 levels in VASP, 4 runs (97 to 102 atoms): 139 to 303 s each on 16 vCPUs (AMD EPYC, Intel Xeon).", "r²SCAN optical spectrum in VASP, 4 runs (97 to 102 atoms): 448 to 775 s each on 16 vCPUs (AMD EPYC)."]}